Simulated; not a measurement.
{"film": "amorphous In–Ga oxide (In:Ga = 1:5)", "defect": "one H in an oxygen vacancy", "method": "Plane-wave PAW DFT in VASP 6.6.1, with the potentials In_d, Ga_d_GW, Zn, O and H, at 450 eV, in a periodic amorphous cell of about 72 metal atoms, made self-consistent at the one k-point (¼, ¼, ¼). Each run begins with a rough one in PBEsol, which in a charged cell gives a BRMIX warning, as it starts from neutral atoms. Every run is a single point at a structure that r²SCAN relaxed in our DFT code, in a cell that a learned potential had quenched. A defect's structure is a minimum from a search about one site. It needn't be the lowest there, nor its charge the stable one. The cell has one defect for about 100 O, and a uniform background cancels any charge. Its O are matched to the perfect film's by the least movement, which also names any vacant site, and a distance from the defect is from the nearest of that site and its H. r²SCAN and LAK are meta-GGAs, and HSE06 is a screened hybrid. A quadrupole coupling, as NMR sees it, is C_Q = eQV_zz/h, where V_zz is the largest principal value in size of the electric field gradient at the nucleus, with the atoms at rest and no spin. η is that tensor's asymmetry, from 0 to 1, and near 1 the sign of C_Q means little. Q is 2.85783 for ²H, −25.58 for ¹⁷O, 772 for ¹¹⁵In, 107 for ⁷¹Ga and 122 for ⁶⁷Zn, in mb (Pyykkö, Mol. Phys. 116, 1328, 2018), the last good to 8%. The cores are frozen, so their polarisation is left out. The atoms described are any H, any hydroxyl's O, the nearest metal to any H on metal and, where electrons are trapped, the nearby metal or pair of metals whose spheres gain most s electrons in r²SCAN. Beside an H, those must also match the metals that hold the electrons in our DFT code. If that leaves no O or no metal, the most changed one is added, which is that within 4 Å whose 1s level the defect moves most, up or down. In, Ga and Zn count as bonded to O within 2.65, 2.35 and 2.5 Å, and to H within 2.45, 2.2 and 2.25, and H to O within 1.3.", "film's_making": "The film is modelled by 8 cubic, periodic and stoichiometric cells of 180 atoms, with no surface and no hydrogen of their own. A learned potential cooled each from a melt, at 10 K/ps from 1,900 to 700 K, at no pressure. r²SCAN relaxed the cells to zero pressure, though a cube keeps a shear stress of about 1 GPa, and aged them: it put a vacancy (neutral, and +2) or a proton at each O, or a hydride beside each metal atom, relaxed, undid that and relaxed again, and kept any form that was over 0.04 eV lower with no O–O or metal–metal bond. A wider search can still find lower ones. A sputtered or ALD film isn't made so, and its structure may differ.", "known_errors": "Against PySCF's r²SCAN with all electrons in 11 small molecules, the gradients at In, Ga and Zn were on average 10 to 12% too small with the usual potentials, and 2 to 4% with semicore ones, which free the next s and p shells. With either they were about 4% too small at O, and 3% too large at H. In four cells of amorphous InGaZnO₄, semicore potentials raised In's by 10%, Ga's by 9% and Zn's by 4%. No value here is corrected for that. In five defects' cells with the usual potentials, a cutoff of 600 eV or four k-points moved an element's in r²SCAN by under 1% on average. No larger cell was tried, and no second code has repeated a film.", "lab_check": "Against seven measured couplings of Zn, Ga and O in crystalline oxides and hydroxides, r²SCAN's median miss was 20%, which misses our bar of 15%, LAK's 20% and HSE06's 18%. r²SCAN's were 20 to 26% too small at three Ga, 43% at the one Zn, and up to 17% too large at three O. With semicore potentials, which we tried afterwards, its median miss was 18%. We found none at In or H, or in a film.", "series": "Quadrupole couplings: single H atoms in oxygen vacancies in amorphous In–Ga oxide (In:Ga = 1:5)", "cell": {"name": "cell 3, site 167", "atoms_with_no_defect": "In12 Ga60 O108", "side_Å": 13.06, "film's_density_g/cm³": 5.5}, "charge": "−1", "hydrogen_is": "H on metal", "metals_about_the_vacant_site_in_the_perfect_film": "Ga3", "atoms_within_4_Å_of_the_defect_or_described_below,_by_their_numbers_in_this_cell,_xyz_in_Å": "the vacant site: 0.72 0.15 -0.71; H 179: 0.00 0.00 0.00; O 158: 1.07 1.17 -1.65; Ga 42: 0.99 -0.94 0.72; Ga 52: -0.64 0.47 -1.75; Ga 35: 2.77 0.78 -1.15; O 89: 2.75 -0.25 0.53; O 169: -2.17 -1.12 0.27; O 124: 0.00 -1.06 2.32; O 175: -2.03 1.36 -0.80; O 149: -0.85 -1.30 -2.40; O 72: -0.07 2.58 0.98; O 98: 0.76 -2.66 0.06; Ga 32: -1.87 -0.74 2.01; Ga 25: -1.85 2.24 0.85; O 141: 3.27 -0.78 -2.10; In 2: 0.92 3.38 -0.67; O 166: 2.89 2.55 -0.25; O 93: -0.90 1.55 -3.28; Ga 65: -0.01 -3.05 -1.67; O 135: 1.10 -0.20 -4.09; O 102: -2.57 1.02 2.06; O 96: 1.46 -2.71 -2.85; Ga 69: 2.50 -1.33 -3.67; Ga 17: 0.30 3.04 -3.15; Ga 48: -2.68 -2.79 -0.15; Ga 28: -0.44 -1.18 -4.20", "about_this_form": ["Its H is bonded as at charge +1, and metals nearby trap the two further electrons. Except in Ga-rich films with no In, such forms nearly always lie over their site's form at +1 in HSE06, even with the Fermi level at the conduction edge."], "nuclei": [{"nucleus": "²H of atom 179", "is": "an H on metal", "neighbours_(and_how_many_O_each_metal_has)": "Ga at 1.54 Å (3 O), Ga at 1.93 Å (4 O); nearest O at 2.29 and 2.46 Å", "C_Q_MHz": {"r²SCAN": 0.101, "LAK": 0.105, "HSE06": 0.103}, "η": {"r²SCAN": 0.16, "LAK": 0.16, "HSE06": 0.17}}, {"nucleus": "¹⁷O of atom 89", "is": "the most changed O within 4 Å", "neighbours_(and_how_many_O_each_metal_has)": "Ga at 1.90 Å (4 O), Ga at 1.90 Å (3 O), Ga at 1.97 Å (5 O)", "from_the_defect_Å": 2.42, "in_the_perfect_film": "Ga at 1.79 Å (4 O), Ga at 1.80 Å (4 O)", "moved_from_there_Å": 0.44, "in_the_perfect_film_in_r²SCAN": {"C_Q_MHz": -6.95, "η": 0.22}, "C_Q_MHz": {"r²SCAN": 6.31, "LAK": 5.98, "HSE06": 6.49}, "η": {"r²SCAN": 0.67, "LAK": 0.66, "HSE06": 0.67}}, {"nucleus": "⁷¹Ga of atom 42", "is": "the nearest metal to an H on metal", "neighbours": "O at 1.86, 1.89 and 1.90 Å; H at 1.54 Å; nearest metal Ga at 3.09 Å", "from_the_defect_Å": 1.54, "in_the_perfect_film": "O at 1.79, 1.85, 1.86 and 1.91 Å; nearest metal Ga at 3.04 Å", "moved_from_there_Å": 0.23, "in_the_perfect_film_in_r²SCAN": {"C_Q_MHz": -14.3, "η": 0.75}, "C_Q_MHz": {"r²SCAN": -15.7, "LAK": -15.4, "HSE06": -15.8}, "η": {"r²SCAN": 0.88, "LAK": 0.88, "HSE06": 0.89}}, {"nucleus": "¹¹⁵In of atom 2", "is": "a metal with a share of the trapped electrons", "neighbours": "O at 2.09, 2.18, 2.23 and 2.42 Å; nearest metal Ga at 2.58 Å", "from_the_defect_Å": 3.24, "in_the_perfect_film": "O at 2.11, 2.14, 2.14, 2.18, 2.22 and 2.23 Å; nearest metal Ga at 3.15 Å", "moved_from_there_Å": 0.81, "s_electrons_gained_in_r²SCAN": 0.16, "in_the_perfect_film_in_r²SCAN": {"C_Q_MHz": -71, "η": 0.79}, "C_Q_MHz": {"r²SCAN": -321, "LAK": -331, "HSE06": -345}, "η": {"r²SCAN": 0.71, "LAK": 0.67, "HSE06": 0.68}}, {"nucleus": "⁷¹Ga of atom 17", "is": "a metal with a share of the trapped electrons", "neighbours": "O at 1.89, 1.89 and 1.91 Å; nearest metal In at 2.58 Å", "from_the_defect_Å": 3.81, "in_the_perfect_film": "O at 1.78, 1.84, 1.87 and 1.87 Å; nearest metal Ga at 3.00 Å", "moved_from_there_Å": 0.39, "s_electrons_gained_in_r²SCAN": 0.08, "in_the_perfect_film_in_r²SCAN": {"C_Q_MHz": -19.3, "η": 0.96}, "C_Q_MHz": {"r²SCAN": -19.7, "LAK": -21.4, "HSE06": -20.5}, "η": {"r²SCAN": 0.23, "LAK": 0.22, "HSE06": 0.23}}], "other_atoms_within_4_Å": {"columns": "the atom (and its neighbours), its distance from the defect in Å, C_Q in MHz in the perfect film in r²SCAN, the same here in r²SCAN, LAK and HSE06, and η here in r²SCAN", "rows": ["O 158 (InGa2) 1.44 5.70 -5.46 -5.24 -5.68 0.39", "Ga 52 (4 O and 1 H, was 5 O) 1.75 -17.6 7.4 7.6 7.8 0.22", "Ga 35 (5 O) 2.19 21.8 -10.3 -10.4 -10.6 0.94", "O 169 (Ga2, was Ga3) 2.46 5.72 -4.92 -4.69 -5.10 0.63", "O 124 (Ga3) 2.55 6.80 6.68 6.31 6.85 0.19", "O 175 (Ga3) 2.57 6.13 6.54 6.19 6.72 0.12", "O 149 (Ga3) 2.72 5.35 6.19 5.86 6.34 0.15", "O 72 (In2Ga) 2.76 5.13 5.15 4.80 5.33 0.51", "O 98 (Ga3) 2.77 6.71 6.83 6.46 7.03 0.13", "Ga 32 (4 O) 2.84 -16.0 -18.4 -18.4 -19.2 0.58", "Ga 25 (4 O) 3.02 17.6 15.0 14.9 15.3 0.47", "O 141 (Ga3) 3.05 6.55 5.84 5.56 5.96 0.29", "O 166 (In2Ga2) 3.27 -3.03 1.02 1.00 1.05 0.38", "O 93 (InGa2) 3.35 6.31 6.03 5.66 6.22 0.10", "Ga 65 (5 O) 3.42 -17.5 -18.4 -18.6 -19.1 0.53", "O 135 (Ga3) 3.42 -3.75 5.02 4.78 5.17 0.70", "O 102 (Ga3) 3.45 6.12 5.94 5.63 6.12 0.45", "O 96 (Ga3) 3.65 5.07 5.02 4.78 5.17 0.66", "Ga 69 (5 O) 3.76 -18.9 -18.8 -19.1 -19.4 0.49", "Ga 48 (4 O) 3.87 14.3 20.3 20.4 21.3 0.43", "Ga 28 (4 O) 3.92 25.8 -21.1 -21.0 -21.9 0.94"]}, "run_times": ["r²SCAN ground state, with core levels and field gradients, in VASP, 2 runs (180 atoms): 642 to 717 s each on 16 vCPUs (Intel Xeon).", "LAK ground state, with core levels and field gradients, in VASP (180 atoms): 768 s on 16 vCPUs (AMD EPYC).", "HSE06 ground state, with core levels and field gradients, in VASP (180 atoms): 4,242 s on 16 vCPUs (AMD EPYC)."]}